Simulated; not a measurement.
{"series": "GaN with 4 Lu on cation sites, in a cell of 48 formula units, as a film", "what_changes": "the strain", "about": "These values are gathered from the members' own records, and the series may have further members that aren't given here. A pair of members is compared in the methods that have both. The methods disagree on it if two put it in opposite orders, each by more than any stated margin, and it's otherwise too close to tell if one is within that margin. Signs are counted likewise. A percentage is null where the mean size is within the margin. Agreement between methods doesn't show that they're right.", "quantities": [{"quantity": "the wurtzite phase's gap, in eV", "methods_and_checks": ["DFT, from structures that the learned potential PET-MAD proposed. Each semilocal functional has its own relaxations, and any other method is a single point on those of r²SCAN+rVV10. A film is a bulk cell, strained from its own composition's stress-free wurtzite phase. The gap counts a defect's level. The nearest checks against measurements follow. The HSE06 gap, against AlScN, AlBN, AlYN and ZnMgO films: 12% off on 13 values (mark 10%); the changes are 39% off; 7 of 8 go the right way. This missed our marks."], "members": [{"member": "-3%", "r²SCAN+rVV10": 2.5, "r²SCAN": 2.51, "PBEsol": 2.03, "LDA": 2.26, "HSE06": 3.39}, {"member": "-2%", "r²SCAN+rVV10": 2.51, "r²SCAN": 2.5, "PBEsol": 2.03, "LDA": 2.26, "HSE06": 3.39}, {"member": "-1%", "r²SCAN+rVV10": 2.49, "r²SCAN": 2.48, "PBEsol": 2.02, "LDA": 2.25, "HSE06": 3.36}, {"member": "0%", "r²SCAN+rVV10": 2.41, "r²SCAN": 2.4, "PBEsol": 1.95, "LDA": 2.19, "HSE06": 3.27}, {"member": "1%", "r²SCAN+rVV10": 2.25, "r²SCAN": 2.25, "PBEsol": 1.8, "LDA": 2.04, "HSE06": 3.11}, {"member": "2%", "r²SCAN+rVV10": 2.1, "r²SCAN": 2.1, "PBEsol": 1.66, "LDA": 1.89, "HSE06": 2.96}, {"member": "3%", "r²SCAN+rVV10": 1.95, "r²SCAN": 1.95, "PBEsol": 1.51, "LDA": 1.74, "HSE06": 2.8}], "agreement": {"margin": 0.03, "all methods": {"on_each_member's_sign": {"agree": 7, "disagree": 0}, "on_each_pair's_order": {"agree": 18, "disagree": 0, "too_close_to_tell": 3}}, "r²SCAN against r²SCAN+rVV10": {"on_each_member's_sign": {"agree": 7, "disagree": 0}, "on_each_pair's_order": {"agree": 18, "disagree": 0, "too_close_to_tell": 3}, "mean_difference": -0.00286, "mean_absolute_difference_as_percent_of_the_mean_size": 0.2, "mean_absolute_difference_in_changes_between_members_as_percent_of_their_mean_size": 3.3}, "PBEsol against r²SCAN+rVV10": {"on_each_member's_sign": {"agree": 7, "disagree": 0}, "on_each_pair's_order": {"agree": 18, "disagree": 0, "too_close_to_tell": 3}, "mean_difference": -0.459, "mean_absolute_difference_as_percent_of_the_mean_size": 19.8, "mean_absolute_difference_in_changes_between_members_as_percent_of_their_mean_size": 7.4}, "LDA against r²SCAN+rVV10": {"on_each_member's_sign": {"agree": 7, "disagree": 0}, "on_each_pair's_order": {"agree": 18, "disagree": 0, "too_close_to_tell": 3}, "mean_difference": -0.226, "mean_absolute_difference_as_percent_of_the_mean_size": 9.7, "mean_absolute_difference_in_changes_between_members_as_percent_of_their_mean_size": 7.7}, "HSE06 against r²SCAN+rVV10": {"on_each_member's_sign": {"agree": 7, "disagree": 0}, "on_each_pair's_order": {"agree": 18, "disagree": 0, "too_close_to_tell": 3}, "mean_difference": 0.867, "mean_absolute_difference_as_percent_of_the_mean_size": 37.4, "mean_absolute_difference_in_changes_between_members_as_percent_of_their_mean_size": 6.3}}}, {"quantity": "the barrier to uniform reversal by the layered hexagonal structure, in meV per formula unit", "methods_and_checks": ["DFT, from structures that the learned potential PET-MAD proposed. Each semilocal functional has its own relaxations, and any other method is a single point on those of r²SCAN+rVV10. A film is a bulk cell, strained from its own composition's stress-free wurtzite phase. A barrier is its top over the starting state, so it leaves out the larger climb from any lower structure on the way. Barriers have no measured values. The nearest checks against measurements follow, for r²SCAN+rVV10. The steepest slope of a uniform reversal's energy against its polarisation, in stress-free cells, against alloy films' coercive fields: 4.0 times as large on 9 values (mark 50%). This missed our marks. In clamped AlScN it's 6 times. Films switch by nuclei and moving walls. That slope's relative changes, against those of coercive fields: the changes are 39% off; 12 of 14 go the right way. This met our marks."], "members": [{"member": "-3%", "r²SCAN+rVV10": 639.3, "r²SCAN": 611.9, "PBEsol": 601.4, "LDA": 639.3, "HSE06": 612.5}, {"member": "-2%", "r²SCAN+rVV10": 614.2, "r²SCAN": 591.3, "PBEsol": 579.8, "LDA": 614.5, "HSE06": 596.7}, {"member": "-1%", "r²SCAN+rVV10": 567.0, "r²SCAN": 553.5, "PBEsol": 538.4, "LDA": 567.9, "HSE06": 563.4}, {"member": "0%", "r²SCAN+rVV10": 515.0, "r²SCAN": 507.6, "PBEsol": 489.3, "LDA": 514.3, "HSE06": 516.7}, {"member": "1%", "r²SCAN+rVV10": 465.2, "r²SCAN": 462.6, "PBEsol": 441.9, "LDA": 462.7, "HSE06": 471.1}, {"member": "2%", "r²SCAN+rVV10": 418.3, "r²SCAN": 419.6, "PBEsol": 396.9, "LDA": 414.3, "HSE06": 427.8}, {"member": "3%", "r²SCAN+rVV10": 373.6, "r²SCAN": 378.1, "PBEsol": 354.2, "LDA": 368.6, "HSE06": 386.2}], "agreement": {"margin": 2.0, "all methods": {"on_each_member's_sign": {"agree": 7, "disagree": 0}, "on_each_pair's_order": {"agree": 21, "disagree": 0}}, "r²SCAN against r²SCAN+rVV10": {"on_each_member's_sign": {"agree": 7, "disagree": 0}, "on_each_pair's_order": {"agree": 21, "disagree": 0}, "mean_difference": -9.71, "mean_absolute_difference_as_percent_of_the_mean_size": 2.2, "mean_absolute_difference_in_changes_between_members_as_percent_of_their_mean_size": 12.0}, "PBEsol against r²SCAN+rVV10": {"on_each_member's_sign": {"agree": 7, "disagree": 0}, "on_each_pair's_order": {"agree": 21, "disagree": 0}, "mean_difference": -27.2, "mean_absolute_difference_as_percent_of_the_mean_size": 5.3, "mean_absolute_difference_in_changes_between_members_as_percent_of_their_mean_size": 6.7}, "LDA against r²SCAN+rVV10": {"on_each_member's_sign": {"agree": 7, "disagree": 0}, "on_each_pair's_order": {"agree": 21, "disagree": 0}, "mean_difference": -1.57, "mean_absolute_difference_as_percent_of_the_mean_size": 0.4, "mean_absolute_difference_in_changes_between_members_as_percent_of_their_mean_size": 2.2}, "HSE06 against r²SCAN+rVV10": {"on_each_member's_sign": {"agree": 7, "disagree": 0}, "on_each_pair's_order": {"agree": 21, "disagree": 0}, "mean_difference": -2.6, "mean_absolute_difference_as_percent_of_the_mean_size": 2.2, "mean_absolute_difference_in_changes_between_members_as_percent_of_their_mean_size": 14.1}}}, {"quantity": "the barrier on the lowest free path found, in meV per formula unit", "methods_and_checks": ["DFT, from structures that the learned potential PET-MAD proposed. Each semilocal functional has its own relaxations, and any other method is a single point on those of r²SCAN+rVV10. A film is a bulk cell, strained from its own composition's stress-free wurtzite phase. A barrier is its top over the starting state, so it leaves out the larger climb from any lower structure on the way. On a free path the rows of atoms needn't reverse in step, so its barrier depends on the cell's size. The main method is r²SCAN+rVV10. The other methods have only the saddle that is highest in the main one. Barriers have no measured values. The nearest checks against measurements follow, for r²SCAN+rVV10. The steepest slope of a uniform reversal's energy against its polarisation, in stress-free cells, against alloy films' coercive fields: 4.0 times as large on 9 values (mark 50%). This missed our marks. In clamped AlScN it's 6 times. Films switch by nuclei and moving walls. That slope's relative changes, against those of coercive fields: the changes are 39% off; 12 of 14 go the right way. This met our marks."], "members": [{"member": "-3%", "r²SCAN+rVV10": 117.9, "r²SCAN": 110.2, "PBEsol": 110.4, "LDA": 119.2, "HSE06": 105.7}, {"member": "-2%", "r²SCAN+rVV10": 116.5, "r²SCAN": 109.2, "PBEsol": 109.2, "LDA": 117.3, "HSE06": 105.2}, {"member": "-1%", "r²SCAN+rVV10": 112.2, "r²SCAN": 105.4, "PBEsol": 105.2, "LDA": 112.9, "HSE06": 101.9}, {"member": "0%", "r²SCAN+rVV10": 107.6, "r²SCAN": 101.4, "PBEsol": 101.0, "LDA": 108.2, "HSE06": 98.3}, {"member": "1%", "r²SCAN+rVV10": 102.2, "r²SCAN": 96.6, "PBEsol": 95.9, "LDA": 102.6, "HSE06": 94.0}, {"member": "2%", "r²SCAN+rVV10": 98.0, "r²SCAN": 93.1, "PBEsol": 92.0, "LDA": 98.1, "HSE06": 91.1}, {"member": "3%", "r²SCAN+rVV10": 91.9, "r²SCAN": 87.6, "PBEsol": 86.3, "LDA": 91.8, "HSE06": 85.9}], "agreement": {"margin": 2.0, "all methods": {"on_each_member's_sign": {"agree": 7, "disagree": 0}, "on_each_pair's_order": {"agree": 20, "disagree": 0, "too_close_to_tell": 1}}, "r²SCAN against r²SCAN+rVV10": {"on_each_member's_sign": {"agree": 7, "disagree": 0}, "on_each_pair's_order": {"agree": 20, "disagree": 0, "too_close_to_tell": 1}, "mean_difference": -6.11, "mean_absolute_difference_as_percent_of_the_mean_size": 5.7, "mean_absolute_difference_in_changes_between_members_as_percent_of_their_mean_size": 13.0}, "PBEsol against r²SCAN+rVV10": {"on_each_member's_sign": {"agree": 7, "disagree": 0}, "on_each_pair's_order": {"agree": 20, "disagree": 0, "too_close_to_tell": 1}, "mean_difference": -6.61, "mean_absolute_difference_as_percent_of_the_mean_size": 6.2, "mean_absolute_difference_in_changes_between_members_as_percent_of_their_mean_size": 7.2}, "LDA against r²SCAN+rVV10": {"on_each_member's_sign": {"agree": 7, "disagree": 0}, "on_each_pair's_order": {"agree": 20, "disagree": 0, "too_close_to_tell": 1}, "mean_difference": 0.543, "mean_absolute_difference_as_percent_of_the_mean_size": 0.5, "mean_absolute_difference_in_changes_between_members_as_percent_of_their_mean_size": 4.7}, "HSE06 against r²SCAN+rVV10": {"on_each_member's_sign": {"agree": 7, "disagree": 0}, "on_each_pair's_order": {"agree": 20, "disagree": 0, "too_close_to_tell": 1}, "mean_difference": -9.17, "mean_absolute_difference_as_percent_of_the_mean_size": 8.6, "mean_absolute_difference_in_changes_between_members_as_percent_of_their_mean_size": 23.6}}}, {"quantity": "the polarisation that reverses by the layered hexagonal structure, in μC/cm²", "methods_and_checks": ["DFT, from structures that the learned potential PET-MAD proposed. Each semilocal functional has its own relaxations, and any other method is a single point on those of r²SCAN+rVV10. A film is a bulk cell, strained from its own composition's stress-free wurtzite phase. The nearest checks against measurements follow, for r²SCAN+rVV10. The polarisation, against the remanent one of AlScN, AlBN, AlYN, AlGdN, GaScN and ZnMgO films: 7% off on 15 values (mark 10%); the changes are 37% off; 6 of 6 go the right way. This met our marks."], "members": [{"member": "-3%", "r²SCAN+rVV10": 142.0, "r²SCAN": 141.1, "PBEsol": 141.6, "LDA": 144.8}, {"member": "-2%", "r²SCAN+rVV10": 137.5, "r²SCAN": 136.6, "PBEsol": 137.1, "LDA": 140.1}, {"member": "-1%", "r²SCAN+rVV10": 133.0, "r²SCAN": 132.3, "PBEsol": 132.8, "LDA": 135.6}, {"member": "0%", "r²SCAN+rVV10": 128.7, "r²SCAN": 128.2, "PBEsol": 128.5, "LDA": 131.2}, {"member": "1%", "r²SCAN+rVV10": 124.6, "r²SCAN": 124.2, "PBEsol": 124.5, "LDA": 126.9}, {"member": "2%", "r²SCAN+rVV10": 120.6, "r²SCAN": 120.3, "PBEsol": 120.5, "LDA": 122.8}, {"member": "3%", "r²SCAN+rVV10": 116.8, "r²SCAN": 116.7, "PBEsol": 116.7, "LDA": 118.9}], "agreement": {"margin": 0.3, "all methods": {"on_each_member's_sign": {"agree": 7, "disagree": 0}, "on_each_pair's_order": {"agree": 21, "disagree": 0}}, "r²SCAN against r²SCAN+rVV10": {"on_each_member's_sign": {"agree": 7, "disagree": 0}, "on_each_pair's_order": {"agree": 21, "disagree": 0}, "mean_difference": -0.543, "mean_absolute_difference_as_percent_of_the_mean_size": 0.4, "mean_absolute_difference_in_changes_between_members_as_percent_of_their_mean_size": 3.3}, "PBEsol against r²SCAN+rVV10": {"on_each_member's_sign": {"agree": 7, "disagree": 0}, "on_each_pair's_order": {"agree": 21, "disagree": 0}, "mean_difference": -0.214, "mean_absolute_difference_as_percent_of_the_mean_size": 0.2, "mean_absolute_difference_in_changes_between_members_as_percent_of_their_mean_size": 1.4}, "LDA against r²SCAN+rVV10": {"on_each_member's_sign": {"agree": 7, "disagree": 0}, "on_each_pair's_order": {"agree": 21, "disagree": 0}, "mean_difference": 2.44, "mean_absolute_difference_as_percent_of_the_mean_size": 1.9, "mean_absolute_difference_in_changes_between_members_as_percent_of_their_mean_size": 2.7}}}]}